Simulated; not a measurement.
{"formula": "NaMnPO4", "space_group": "Pnma", "property": "refractive index and optical absorption", "method": {"name": "r²SCAN+U by independent particles, moved to HSE06's gap, without excitons, local fields, phonons or spin–orbit coupling", "program": "dft", "known_error": "We have no test on magnets, and in our tests on 54 other crystals with direct gaps over 1.2 eV, it missed the refractive index measured below the gap by 3% on average."}, "notes": ["In a magnet one shift for all transitions is crude, and those within an ion's own shell, which colour many such crystals, are missing.", "The onsets share the error of HSE06's gap. We have no test on such salts of divalent manganese, and in our tests on ten ionic halides without moments, to which it gave 4 to 6 eV, HSE06 was 1.1 to 2.6 eV narrower than the measured band gap.", "The remaining notes are on the crystal's structure and ground state.", "A real form can lie above another if it is made at high pressure or temperature. DFT can also misrank two forms, as r²SCAN puts rutile above anatase, and hcp Co above bcc.", "In our tests on oxides of divalent Mn or Ni, the gap in r²SCAN with a U was mostly too narrow, by up to 1.8 eV.", "r²SCAN+U can choose the wrong magnetic order, or give one to a crystal that really has none."], "caution": "The crystal's structure or ground state is in some doubt; see the notes after the results.", "values": {"refractive_index_at_long_wavelengths": 1.66, "electronic_permittivity": 2.76, "refractive_index_at_589_nm": 1.68, "refractive_index_at_589_nm_by_polarisation": {"along a": 1.67, "along b": 1.68, "along c": 1.68}, "birefringence_at_long_wavelengths": 0.008, "birefringence_at_589_nm": 0.009, "abbe_number": 63, "onset_of_direct_absorption_at_1_per_μm_eV": 5.96, "onset_above_band_gap_eV": 1.0, "onset_of_direct_absorption_at_10_per_μm_eV": 7.37, "direct_absorption_at_589_nm_per_μm": 0, "efficiency_of_an_ideal_solar_cell_0.5_μm_thick_by_direct_absorption_percent": 0.0}, "measured": ["Measured: refractive index 1.674 (natrophilite, single crystal, at 589 nm, middle principal value, natural mineral, minor Fe for Mn).", "Measured: refractive index 1.684 (natrophilite, single crystal, at 589 nm, greatest principal value, natural mineral, minor Fe for Mn).", "Measured: refractive index 1.674 (natrophilite, at 589 nm, middle principal value).", "Measured: refractive index 1.684 (natrophilite, at 589 nm, greatest principal value).", "Measured: refractive index 1.671 (natrophilite, single crystal, at 589 nm, least principal value, natural mineral, minor Fe for Mn).", "Measured: refractive index 1.671 (natrophilite, at 589 nm, least principal value).", "Measured: refractive index 1.684 (natrophilite, olivine type, at 589 nm, greatest principal value, natural mineral)."], "structure": {"cell": {"a": 9.111, "b": 6.889, "c": 5.096}, "sites": [["Na", "4c", 0.1484, 0.25, 0.4748], ["Mn", "4a", 0, 0, 0], ["P", "4c", 0.3235, 0.25, 0.9731], ["O", "4c", 0.1522, 0.25, 0.9583], ["O", "4c", 0.3789, 0.25, 0.2606], ["O", "8d", 0.1215, 0.5679, 0.3318]], "relaxed_in": "r²SCAN+U (U = 1.7 eV on Mn)", "starting_structure": "a measured one from the Crystallography Open Database"}, "ground_state": {"method": "r²SCAN+U", "program": "dft", "energy_above_hull_meV_per_atom": 9, "magnetic_order": "antiferromagnetic"}, "notes_on_the_results": {"notes": ["Every transition is moved up by 1.03 eV, which makes the least direct gap 5.07 eV, as in HSE06. The band gap in HSE06 is 4.96 eV, and without phonons nothing is absorbed between the two.", "The transition across r²SCAN+U's least direct gap, at Γ, is forbidden or nearly so: its Kane energy 2|p|²/m is under 0.01 eV. The first transition at that point whose mean Kane energy is 1 eV or more lies 2.71 eV higher.", "Direct absorption that is under 1 per μm, but can still matter in a thick piece, begins at the least direct gap of 5.07 eV.", "The polarisations' onsets lie close together: their spread, from where one reaches 1 per μm to where all do, is 0.05 eV.", "Up to 12 eV, the mean ε₂, smoothed, has a peak of 3.1 at 11.7 eV.", "The remaining notes are on the crystal's structure and ground state.", "The crystal lies 9 meV per atom above another structure of this formula, one from the Materials Project in space group Pnma too but with its atoms arranged differently."]}, "run_times": {"this_property": ["HSE06 single point (28 atoms, 16 k-points, spin-polarised): 2.0 min on 16 vCPUs (AMD EPYC).", "r²SCAN+U single point with independent-particle optics, 2 runs (28 atoms, 120 k-points, spin-polarised): 35 s (1 k-point for the optics, 65 empty bands) and 26 min (94 empty bands) on 16 vCPUs (AMD EPYC).", "Together these used 7.7 vCPU-hours."]}}